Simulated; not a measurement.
{"film": "amorphous InGaZnO₄ of low density (5.24 g/cm³)", "defect": "one added H", "method": "Plane-wave PAW DFT in VASP 6.6.1, with the potentials In_d, Ga_d_GW, Zn, O and H, at 450 eV, in a periodic amorphous cell of about 72 metal atoms, made self-consistent at the one k-point (¼, ¼, ¼). Each run begins with a rough one in PBEsol, which in a charged cell gives a BRMIX warning, as it starts from neutral atoms. Every run is a single point at a structure that r²SCAN relaxed in our DFT code, in a cell that a learned potential had quenched. A defect's structure is a minimum from a search about one site. It needn't be the lowest there, nor its charge the stable one. The cell has one defect for about 100 O, and a uniform background cancels any charge. Its O are matched to the perfect film's by the least movement, which also names any vacant site, and a distance from the defect is from the nearest of that site and its H. r²SCAN and LAK are meta-GGAs, and HSE06 is a screened hybrid. A shift is a core electron's binding energy, as XPS sees it, less its element's mean in the perfect cell. An initial-state shift has no hole, and is that of the depth of r²SCAN's 1s level, for the metals too. A shift with the hole comes from the cost in total energy of taking an electron from one atom's O 1s, In 3d, Ga 2p or Zn 2p shell and out of the cell, while the valence electrons relax, without spin, and the atoms and the other core electrons are held. That cost less the 1s level's depth is set against its mean over eight O, or two atoms of that metal, drawn at random from the perfect cell, and the difference is added to the initial-state shift. A defect's cell is aligned with the perfect one on the levels of the half of the atoms that lie furthest from the defect. The atoms described are any hydroxyl's O, the nearest metal to any H on metal and, where electrons are trapped, the nearby metal or pair of metals whose spheres gain most s electrons in r²SCAN. Beside an H, those must also match the metals that hold the electrons in our DFT code. If that leaves no O or no metal, the most changed one is added, which is that within 4 Å whose 1s level the defect moves most, up or down. In, Ga and Zn count as bonded to O within 2.65, 2.35 and 2.5 Å, and to H within 2.45, 2.2 and 2.25, and H to O within 1.3.", "film's_making": "The film is modelled by 8 cubic, periodic and stoichiometric cells of 168 atoms, with no surface and no hydrogen of their own. A learned potential cooled each from a melt, at 10 K/ps from 1,900 to 700 K, in a swollen box that it then released, which left it less dense, with wider voids. r²SCAN relaxed the cells to zero pressure, though a cube keeps a shear stress of about 1 GPa, and aged them: it put a vacancy (neutral, and +2) or a proton at each O, or a hydride beside each metal atom, relaxed, undid that and relaxed again, and kept any form that was over 0.04 eV lower with no O–O or metal–metal bond. A wider search can still find lower ones. A sputtered or ALD film isn't made so, and its structure may differ.", "known_errors": "An initial-state shift can have the wrong sign beside a defect: in our first 450 or so defects, r²SCAN's hole added 0.4 to 1.0 eV at a hydroxyl, and took 0.3 to 1.0 eV from a metal with trapped electrons, 0.2 ± 0.1 from a hydride's metal and 0.1 ± 0.2 from an O beside a vacancy. Beside a charged defect that was alone, with no free carriers, the shifts would be roughly 0.2 eV higher for each positive charge and lower for each negative one, which can be 100% of them, and that isn't added. The few drawn atoms leave the zero of the shifts with a hole unsure by about 0.04 eV, or 8% of a shift of 0.5 eV. In five defects' cells, a cutoff of 600 eV or four k-points moved r²SCAN's shifts by at most 0.01 eV, or 2% of their mean size. Between gases, such shifts were within about 5% of those of PySCF with all electrons, though each metal had only two or three gases. No larger cell was tried, and no second code has repeated a film.", "lab_check": "Against hydroxyls' measured O 1s shifts in eight crystalline hydroxides and oxyhydroxides, r²SCAN's were 14% (0.16 eV) off on average, mostly too small, which passes our bar of 25%. LAK's and HSE06's were 12% off. In amorphous InGaZnO₄, ZnGa₂O₄ and ZnAl₂O₄, seven separations of O 1s from a metal's line, less the same in that metal's own oxide, were 92% (0.23 eV) off in r²SCAN, which misses that bar, though the sources themselves scatter by 0.1 to 0.3 eV. The shifts of metal–metal bonds in GaSe and InSe had the right sign and were 33% too small, but are too few for a test. No shift at a vacancy or a hydride was checked.", "series": "XPS shifts: added H atoms in amorphous InGaZnO₄ of low density (5.24 g/cm³)", "cell": {"name": "cell 2, site 117", "atoms_with_no_defect": "In24 Ga24 Zn24 O96", "side_Å": 13.11, "film's_density_g/cm³": 5.24}, "charge": "−1", "hydrogen_is": "a hydroxyl", "atoms_within_4_Å_of_the_defect_or_described_below,_by_their_numbers_in_this_cell,_xyz_in_Å": "H 168: 0.00 0.00 0.00; O 163: -0.34 -0.19 -0.89; O 72: 0.48 0.93 1.72; Ga 28: -1.11 1.32 -1.68; Zn 54: 1.16 -0.96 -1.99; O 132: -1.85 1.78 0.04; O 117: 2.50 -0.27 -0.55; Ga 40: -0.32 2.42 0.93; Zn 62: -0.64 -0.62 2.49; O 85: 0.25 -2.09 1.70; O 106: 1.20 2.68 -0.19; Zn 66: -2.87 0.23 0.83; In 4: 2.18 -1.96 0.75; O 104: 1.09 -2.68 -0.97; In 7: 2.66 1.45 0.54; O 129: 1.12 0.70 -3.17; In 5: -0.50 -3.51 0.41; O 158: -2.36 0.18 2.68; O 105: -1.72 0.52 -3.18; O 102: -0.63 3.05 -2.12; In 8: -3.30 -2.23 -0.40", "about_this_form": ["Its H is bonded as at charge +1, and metals nearby trap the two further electrons. Except in Ga-rich films with no In, such forms nearly always lie over their site's form at +1 in HSE06, even with the Fermi level at the conduction edge.", "The film doesn't go back once this defect is undone, so its changes include a lasting rearrangement."], "atoms": [{"line": "O 1s of atom 163", "is": "a hydroxyl's O", "neighbours_(and_how_many_O_each_metal_has)": "Ga at 1.87 Å (4 O), Zn at 2.01 Å (5 O); H at 0.968 Å", "from_the_defect_Å": 0.97, "in_the_perfect_film": "Zn at 2.00 Å (4 O), In at 2.01 Å (5 O), In at 2.18 Å (6 O)", "moved_from_there_Å": 2.72, "initial-state_shift_in_r²SCAN_eV": 0.16, "of_which_the_change_from_the_perfect_film_eV": 0.34, "shift_with_the_hole_eV": {"r²SCAN": 0.96, "LAK": 1.1, "HSE06": 0.95}}, {"line": "In 3d of atom 8", "is": "a metal with a share of the trapped electrons", "neighbours": "O at 2.08, 2.30, 2.40 and 2.42 Å; nearest metal Zn at 2.78 Å", "from_the_defect_Å": 4.0, "in_the_perfect_film": "O at 2.01, 2.02, 2.15, 2.19 and 2.21 Å; nearest metal Zn at 3.01 Å", "moved_from_there_Å": 0.36, "s_electrons_gained_in_r²SCAN": 0.19, "initial-state_shift_in_r²SCAN_eV": 0.4, "of_which_the_change_from_the_perfect_film_eV": 0.37, "shift_with_the_hole_eV": {"r²SCAN": -0.09, "LAK": -0.06, "HSE06": -0.15}}], "other_atoms_within_4_Å": {"columns": "the atom (and its neighbours), its distance from the defect in Å, its initial-state shift in r²SCAN, and the change in that from the perfect film, in eV", "rows": ["O 72 (In2GaZn) 2.02 0.30 0.21", "Ga 28 (4 O) 2.41 0.11 0.19", "Zn 54 (5 O, was 4 O) 2.49 -0.76 -0.70", "O 132 (Ga2Zn) 2.57 0.28 0.25", "O 117 (In2Zn2) 2.57 -0.01 -0.14", "Ga 40 (4 O) 2.61 0.42 0.36", "Zn 62 (4 O) 2.65 0.09 0.16", "O 85 (In2Zn, was In2Zn2) 2.71 -0.18 0.11", "O 106 (InGa2) 2.94 0.24 0.22", "Zn 66 (3 O, was 4 O) 2.99 0.60 0.73", "In 4 (6 O) 3.03 -0.54 0.03", "O 104 (In3Zn) 3.05 -0.33 -0.17", "In 7 (5 O) 3.07 -0.23 0.13", "O 129 (Ga2Zn) 3.43 -0.58 0.03", "In 5 (5 O, was 6 O) 3.57 0.21 0.19", "O 158 (GaZn2) 3.57 0.05 0.13", "O 105 (Ga2Zn) 3.65 -0.23 -0.26", "O 102 (Ga2Zn) 3.77 -0.02 0.24"]}, "initial-state_shifts_in_r²SCAN_of_the_cell's_95_O_other_than_a_hydroxyl's": {"mean_change_from_the_perfect_film_of_the_10_within_4_Å_eV": 0.06, "greatest_eV": {"here": 0.76, "at_the_same_sites_in_the_perfect_film": 0.97}, "number_over_+0.8_eV": {"here": 0, "at_the_same_sites_in_the_perfect_film": 1}}, "rough_addition_to_the_shifts_beside_the_defect_if_it_were_alone,_with_no_background_or_free_carriers,_as_a_point_charge_in_the_film's_calculated_static_permittivity_eV": -0.26, "mean_seconds_for_one_hole_on_16_vCPUs,_with_the_last_two_starting_from_r²SCAN's_orbitals": {"the start in PBEsol": 256, "r²SCAN": 396, "LAK": 472, "HSE06": 2636}, "run_times": ["r²SCAN ground state, with core levels and field gradients, in VASP, 2 runs (168 to 169 atoms): 935 to 1,088 s each on 16 vCPUs (AMD EPYC, Intel Xeon).", "single points with a core hole in r²SCAN, then LAK, then HSE06, in VASP, 2 runs (169 atoms): 3,706 to 3,816 s each on 16 vCPUs (Intel Xeon).", "LAK ground state, with core levels and field gradients, in VASP (169 atoms): 627 s on 16 vCPUs (Intel Xeon).", "HSE06 ground state, with core levels and field gradients, in VASP (169 atoms): 2,809 s on 16 vCPUs (AMD EPYC)."]}